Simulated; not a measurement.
{"formula": "ScCuAu2", "space_group": "Pmmn", "property": "Bader charges", "method": {"name": "r²SCAN, with Bader's analysis of the density", "program": "our DFT code", "known_error": "In our tests on over 100 crystals, our DFT code's and VASP's mean charges of an element differed by 0.01 e in the median, and by about 0.3 e at most, in perchlorates, where our DFT code's match a calculation with all the electrons."}, "notes": ["A Bader charge is not an oxidation state: in a salt it's usually smaller, and in an alloy it also counts how the atoms share the space.", "Our own script averages the atoms' charges, and gives any maximum of the density on a bond between two like atoms of a non-metal or metalloid to those atoms.", "Electrons between the atoms, as in an electride, count as an atom's unless the density has a maximum there.", "The values leave out spin–orbit coupling."], "structure": {"origin_choice": 2, "cell": {"a": 4.693, "b": 5.869, "c": 4.837}, "sites": [["Sc", "2a", 0.25, 0.25, 0.1635], ["Cu", "2b", 0.25, 0.75, 0.1825], ["Au", "4e", 0.25, 0.503, 0.6795]], "relaxed_in": "r²SCAN", "starting_structure": "a calculated one from the Open Quantum Materials Database"}, "values": {"mean_charges_e": {"Sc": 1.69, "Cu": 0.03, "Au": -0.86}, "mean_basin_volumes_Å3": {"Sc": 10.1, "Cu": 13.5, "Au": 21.5}}, "ground_state": {"method": "r²SCAN", "program": "our DFT code", "energy_above_hull_meV_per_atom": 99, "magnetic_order": "none"}, "run_times": {"this_property": ["Our DFT code, r²SCAN single point with Bader charges (8 atoms, 672 k-points): 37 s on 4 vCPUs (Intel Xeon)."]}}